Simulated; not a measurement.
{"formula": "Ba5Pt2Zn5", "space_group": "C2/m", "property": "relaxed structure and formation energy", "method": {"name": "r²SCAN", "program": "our DFT code", "known_error": "On alloys and other crystals with few anions or none in our tests, it missed measured formation enthalpies by 0.05 eV per atom and volumes by 1.5% on average. Its competing phases and elements may have used any of our builds. Put on one zero, their energies agreed within 0.13 meV per atom in nine of ten, but about one magnetic run in fifty ended in another state."}, "notes": ["A learned potential took the relaxation's first steps, and DFT finished it. No distortion of lower symmetry was looked for, except any that an order of spins or orbitals brings, so the crystal may be unstable against one.", "The values with spin–orbit coupling rest on a further run, with no atom moved. All the others leave it out. In our tests on six compounds, our DFT code and VASP differed by 0.01 eV per atom on average in the coupling's effect on the formation energy.", "The hull is built from a list of measured and predicted phases of these elements, in the same method. Most of those were relaxed by a learned potential and then loosely by DFT, which in a few left the potential's cell as it was.", "In our tests the cohesive energies of 22 transition metals missed by 0.4 eV per atom on average, and a compound carries its elements' errors in proportion.", "The states at the Fermi level are averaged over about 0.1 eV.", "A label such as Ba1 counts that element's sites, in the structure's order.", "The formation energy is relative to bcc Ba, fcc Pt and hcp Zn.", "Our list of phases has no other structure of this formula, so none was compared."], "structure": {"cell": {"a": 17.384, "b": 4.421, "c": 12.664, "beta": 129.61}, "sites": [["Ba", "2a", 0, 0, 0], ["Ba", "4i", 0.3101, 0, 0.4228], ["Ba", "4i", 0.3867, 0, 0.1924], ["Pt", "4i", 0.3855, 0, 0.7392], ["Zn", "2c", 0, 0, 0.5], ["Zn", "4i", 0.0738, 0, 0.315], ["Zn", "4i", 0.2944, 0, 0.8381]], "relaxed_in": "r²SCAN", "before_relaxation": {"source": "a calculated one from the Alexandria database", "space_group": "C2/m", "cell": {"a": 17.427, "b": 4.47, "c": 12.782, "beta": 129.68}, "sites": [["Ba", "2a", 0, 0, 0], ["Ba", "4i", 0.3088, 0, 0.4225], ["Ba", "4i", 0.385, 0, 0.1883], ["Pt", "4i", 0.3861, 0, 0.7395], ["Zn", "2c", 0, 0, 0.5], ["Zn", "4i", 0.0717, 0, 0.3158], ["Zn", "4i", 0.2928, 0, 0.8381]]}}, "values": {"formation_energy_eV_per_atom": -0.435, "energy_above_hull_meV_per_atom": 59, "cohesive_energy_eV_per_atom": 2.84, "band_gap_eV": 0.0, "states_at_fermi_level_per_eV_per_atom": 0.67, "unenhanced_sommerfeld_coefficient_mJ_per_K2_per_mol_of_atoms": 1.59, "density_g_per_cm3": 6.22, "volume_Å3_per_atom": 31.24, "magnetic_order": "none", "formation_energy_with_spin_orbit_eV_per_atom": -0.42, "band_gap_with_spin_orbit_eV": 0.0, "states_at_fermi_level_with_spin_orbit_per_eV_per_atom": 0.67, "dimensions_of_bonding": 3, "is_polar": false, "nearest_neighbours_Å": {"Pt–Zn": 2.55, "Zn–Zn": 3.31, "Ba–Zn": 3.32, "Ba–Pt": 3.33}, "neighbours": {"Ba1": "6 Zn (2 at 3.32 and 4 at 3.54 Å) and 4 Pt at 3.37 Å", "Ba2": "3 Pt (1 at 3.33 and 2 at 3.43 Å), 7 Zn (4 at 3.38, 1 at 3.40 and 2 at 3.55 Å) and 1 Ba at 3.90 Å", "Ba3": "7 Zn at 3.38 to 3.76 Å, 1 Pt at 3.47 Å and 1 Ba at 3.90 Å", "Pt": "3 Zn (2 at 2.55 and 1 at 2.57 Å) and 6 Ba at 3.33 to 3.47 Å", "Zn1": "2 Zn at 3.31 Å and 8 Ba (4 at 3.55 and 4 at 3.76 Å)", "Zn2": "2 Pt at 2.55 Å (121° apart), 1 Zn at 3.31 Å and 6 Ba (1 at 3.32, 4 at 3.38 and 1 at 3.40 Å)", "Zn3": "1 Pt at 2.57 Å and 7 Ba at 3.38 to 3.68 Å"}, "lowest_mixture_of_other_formulas": [{"formula": "Ba2PtZn", "space_group": "R3m", "share_of_atoms": 0.556, "formation_energy_eV_per_atom": -0.618, "structure_is_from": "Alexandria"}, {"formula": "BaZn5", "space_group": "Cmcm", "share_of_atoms": 0.333, "formation_energy_eV_per_atom": -0.26, "structure_is_from": "the Materials Project"}, {"formula": "Ba3Pt", "space_group": "R-3", "share_of_atoms": 0.111, "formation_energy_eV_per_atom": -0.579, "structure_is_from": "our own calculations"}], "energy_above_that_mixture_meV_per_atom": 59}, "notes_on_the_results": {"notes": ["No lower state came from starting with parallel spins."]}, "run_times": {"relaxation_and_ground_state": ["The learned potential PET-MAD, first guess at the structure, which DFT may not use (12 atoms): 15 s on 4 vCPUs (AMD EPYC).", "Our DFT code, r²SCAN single point, 2 runs (12 atoms): 20 s (96 k-points, light settings) and 40 s (30 k-points, spin-polarised) on 4 vCPUs (AMD EPYC).", "Our DFT code, r²SCAN single point, 3 runs (12 atoms): from 14 s (96 k-points, spin-polarised, light settings) to 17 s (288 k-points) on 16 vCPUs (AMD EPYC), summing to 45 s.", "Our DFT code, r²SCAN relaxation (12 atoms, 120 k-points, 5 steps): 15 s on 16 vCPUs (AMD EPYC).", "Our DFT code, r²SCAN single point with band energies (12 atoms, 135 k-points, bands at 182 k-points): 24 s on 16 vCPUs (AMD EPYC).", "Our DFT code, r²SCAN single point with density of states (12 atoms, 60 k-points, 480-point k-mesh for the density of states): 15 s on 16 vCPUs (AMD EPYC).", "Our DFT code, r²SCAN+SOC single point with density of states (12 atoms, 60 k-points, 480-point k-mesh for the density of states): 59 s on 16 vCPUs (AMD EPYC).", "Together these used 47 vCPU-minutes."]}}